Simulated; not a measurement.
{"formula": "Au", "space_group": "Fm-3m", "property": "barrier to an atom's migration", "of": {"atom": "Au", "mechanism": "vacancy", "path": "the easiest"}, "method": {"name": "r²SCAN in a supercell, on paths from nudged elastic bands in the learned potential PET-MAD", "program": "The DFT code, with UPET 0.3.1 and ASE 3.30 for the paths", "known_error": "For vacancies in eight pure metals in our tests, plain r²SCAN missed measured barriers by 0.12 eV on average."}, "notes": ["The barrier is the least energy, above the lowest form of one isolated vacancy, at which the hops that were found join into an endless path. The energy to make the vacancy, its binding to other defects, and zero-point motion are left out.", "The supercell has 64 atoms and repeats every 11.7 Å, with the crystal's lattice held. The vacancy is neutral, since the crystal is a metal.", "The potential's own values, the neighbours at the saddle and the size corrections come from structures that the learned potential PET-MAD relaxed and DFT didn't. The potential was trained on r²SCAN.", "Each energy has its own size correction, for the strain between the defect and its periodic copies, which the potential finds in a cell of 256 atoms.", "Fixed settings of the search for hops, unless a run says otherwise: BFGS relaxes the defect's forms to 0.015 eV/Å or for 150 steps, whichever comes first. A band starts with 5 to 9 images between its ends, and has springs of 1 eV/Å² and the improved tangent. FIRE moves it to 0.3 eV/Å or for 25 steps, and then, with its top image climbing and looser limits for the others, to 0.04 eV/Å or for 80 steps. A band that passes a resting place is split there. A top image that hasn't settled is then moved on its own, by BFGS. A hop is given up if its ends relax to other places, if over 0.12 eV/Å is left on its top image, or if an atom jumps over 2.2 Å between images. In a larger cell BFGS relaxes each form and saddle to 0.01 eV/Å or for 110 steps, with a saddle kept from moving along its band. Any band still running 120 minutes into the search is stopped, and so is any relaxation at 180 minutes.", "Fixed settings of DFT's correction of a hop: it takes up to 10 quasi-Newton steps, which start from the potential's force constants and move no atom over 0.2 Å. They end once the next is predicted to change the energy by under 0.02 eV, or 0.06 after the last that is allowed, and that change is added. A saddle whose first forces reach 0.15 eV/Å (rms) is also tested by a step off it.", "The values leave out spin–orbit coupling."], "caution": "Some of these results are doubtful; see the notes after them.", "values": {"barrier_eV": 0.53, "path_crosses_the_crystal": "in all three directions", "hops_calculated_in_DFT": [{"between": "two Au sites", "length_Å": 2.92, "direction": "along ⟨110⟩", "saddle_above_the_lowest_form_eV": 0.53}], "neighbours_of_the_moving_atom": {"at_the_limiting_saddle": "4 Au at 2.67 Å", "nearest_other_atom_there": "Au at 3.14 Å", "nearest_Au_there_had_they_not_moved": "2.53 Å", "nearest_Au_when_it_is_on_its_lattice_site": "12 at 2.92 Å"}, "size_correction_in_the_barrier_eV": 0.01, "by_the_learned_potential_alone": {"barrier_eV": 0.61, "energies_along_the_limiting_hop_without_size_correction_eV": [0.0, 0.17, 0.47, 0.6, 0.49, 0.19, 0.0], "limiting_hop_bows_by_Å": 0.0}}, "structure": {"cell": {"a": 4.124}, "sites": [["Au", "4a", 0, 0, 0]], "relaxed_in": "r²SCAN", "starting_structure": "a measured one from the Crystallography Open Database"}, "ground_state": {"method": "r²SCAN", "program": "dft", "energy_above_hull_meV_per_atom": 0, "magnetic_order": "none"}, "notes_on_the_results": {"notes": ["For the vacancy and the saddle, DFT's energy is that of a structure which the potential relaxed and DFT didn't, since DFT's forces on it were already small.", "On the potential's vacancy and saddle, r²SCAN found forces of 0.03 eV/Å (rms), so small that the energy to be gained by relaxing was only estimated.", "In the supercell the potential has 0.60 eV for the saddle that limits its own easiest path, and on the same structures, with no atom moved, a second potential, PET-OMat, has 0.49 eV.", "The search follows a limited number of forms and hops, and can miss a lower path. Of 2 candidate hops, 1 was followed to a saddle."]}, "run_times": {"this_property": ["The learned potential PET-MAD, relaxations and nudged elastic bands for a vacancy's hops (63 atoms, at least 1 path, minima and saddles relaxed again with 255 atoms): 77 s on 16 vCPUs (AMD EPYC).", "The learned potential PET-MAD, finite-difference Hessian to precondition DFT's steps, 2 runs (63 atoms): 76 to 77 s each on 4 vCPUs (AMD EPYC).", "r²SCAN single point, 2 runs (63 atoms, 4×4×4 k-mesh): 62 s to 3.4 min each on 16 vCPUs (Intel Xeon).", "Together these used 1.7 vCPU-hours."]}}